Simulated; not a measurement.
{"subject": "Si₃Ge with Sb on 12.5% of the Ge sites (1.5×10²¹ cm⁻³)", "series": ["Dopants on 12.5% of the Ge sites of Si₃Ge (1.5×10²¹ cm⁻³)", "Sb on Ge in Si₃Ge"], "host": {"name": "Si₃Ge", "space_group": "P-4m2", "conventional_vectors_ang": {"a": [0.0, -3.886, 0.0], "b": [3.886, 0.0, 0.0], "c": [0.0, 0.0, 5.493]}, "about": "Its lattice was relaxed beforehand in our DFT code, with r²SCAN. It's an ordered model of an alloy whose real crystals are usually disordered.", "conduction_edge_at": "M", "valence_edge_at": "Γ"}, "cell": {"about": "One neutral dopant in a periodic cell with the undoped lattice, so the dopants form an ordered array, all of them substitutional, with no pairs, clusters or compensating defects. It doesn't show whether so much can be dissolved, or how much of it would be active in a real sample. In particular, one neutral dopant can't form a negative DX centre by taking another's electron.", "formula": "Ge7Si24Sb", "nearest_dopants_apart_ang": 9.5, "vectors_ang": [[0.0, 7.771, 5.493], [7.771, 0.0, -5.493], [0.0, 7.771, -5.493]]}, "structure": {"method": "r²SCAN in VASP 6.6.1 (our patched build), on a k-mesh of 3×3×3, through Γ, with our own optimiser. PBEsol first relaxed 6 starts with no symmetry in a cell of 64 atoms: the dopant on its site, with its neighbours moved out or in, with a bond broken in either of two ways, and shaken. r²SCAN then relaxed the lowest few there, each with the symmetry that it nearly had, and the best once more with no symmetry and a bond stretched. The lowest, and up to three others that might be lower at this concentration, were then relaxed in this cell. A form with less symmetry is taken only if it's lower by about 0.03 eV. In r²SCAN, a dopant whose valence differs from the replaced atom's began with a moment, and unless one is given lost it, or was lower without it. A hybrid's own relaxation, which wasn't run, might trap a carrier that this leaves free.", "site": "Ge site, beside 4 Si", "point_group": "-42m", "keeps_the_site's_symmetry": true, "dopant's_move_ang": 0.0, "bonds_ang": ["Si 2.565", "Si 2.565", "Si 2.565", "Si 2.565"], "the_replaced_atom's_bonds_ang": ["Si 2.396", "Si 2.396", "Si 2.396", "Si 2.396"], "atoms_near_the_dopant_ang": ["Sb 0.000 0.000 0.000", "Si 0.000 2.078 1.504", "Si -2.078 0.000 -1.504", "Si 2.078 0.000 -1.504", "Si 0.000 -2.078 1.504", "Ge 0.000 3.917 -0.016", "Ge 3.917 0.000 0.016", "Ge 0.000 -3.917 -0.016", "Ge -3.917 0.000 0.016", "Si 1.968 1.950 2.772", "Si -1.950 -1.968 -2.772", "Si 1.950 -1.968 -2.772", "Si -1.950 1.968 -2.772", "Si 1.950 1.968 -2.772", "Si -1.968 -1.950 2.772", "Si 1.968 -1.950 2.772", "Si -1.968 1.950 2.772"]}, "lattice_strain": {"method": "r²SCAN in VASP 6.6.1 (our patched build): the doped cell's stress, less the undoped cell's and corrected for the plane waves' cutoff and the forces left on its atoms, over the host's stiffness. This is the strain that would free the cell, to first order, averaged over the dopant's orientations. It includes the free carriers' own effect. The bands below are at the undoped lattice, and the gap's further change is the undoped host's under this strain, in r²SCAN.", "known_error": "Against measured lattices, for 17 dopants in Si, Ge, diamond, GaAs, GaSb and two oxides, the median error in the strain over the dopants' density was 0.25 Å³, or 9%, with every sign right, which passed our check. In those oxides, Nb's in SrTiO₃ was 1% too large, and Sn's in In₂O₃ 37% too small. It has no layered host. ", "mean_linear_strain_percent": 0.394, "by_axis_percent": {"across c": 0.333, "along c": 0.515}, "linear_strain_over_the_dopants'_density_ang3": 2.61, "gap's_further_change_eV": 0.014}, "bands": {"method": "Each method is a self-consistent run in VASP 6.6.1 (our patched build) on the structure above, with a Gaussian smearing of 0.08 eV and no spin–orbit coupling. Our own script unfolds its orbitals by projecting them on the host's Bloch states. A doped cell's band edge is where most of the weight of the host's edge state has gone, so the dopant's own states may lie in the gap beyond it. Where the dopant splits degenerate states, an edge or valley is the mean of those that fold onto one k-point of the cell. Changes are from the same cell with no dopant, and an edge's own shift is against the mean potential at the cores of the host's atoms beyond the dopant's neighbours. A share on an atom is that of the weight within all the atoms' spheres. Carriers count as free where over half of their orbital (or 35%, if that gives a whole number of them) lies on the host's few states nearest the edge, or nearly all on its nearest dozen, and the edge itself holds some. Two filled orbitals that share one such state evenly count as one. The plane waves reach 330 eV, with the PAW files Ge_GW, Sb_GW and Si_GW. The undoped host's Fermi surface for that many carriers comes from fine k-meshes of its primitive cell, in the same method, at 0 K, and gives the rigid bands' values. The unfolded band's shift and slope at 4 pairs of k-points then give the values with the dopant, and those with the same carriers in a uniform background in its place. Those points lie away from the array's Bragg planes, on HSE06's surface for the nearest of 0.5, 1, 2 or 3 carriers in the cell. An ordered array also slows an orbital just by mixing in the host's states that it folds nearby, as a random alloy wouldn't. So the slope is divided by that which the same mixture of up to 14 of the nearest would have in the rigid bands. The Fermi level and the edges keep the array's repulsion between those states, except among nearly level ones, whose mean is taken. The optical mass is ne²/ε₀ωp², with ωp unscreened, so a measured plasma edge lies lower by about √ε∞. It has no enhancement by phonons. None of these functionals has the carriers' dynamical screening, which narrows a real doped crystal's gap, and only the hybrid has part of their exchange. The array folds host states near the conduction edge onto each other, and the dopant's self-consistent potential mixes them. The scattering potential is the root-mean-square matrix element between those that first become nearly level, about 0.20 eV from the edge and 1.14 Å⁻¹ apart, times the cell's volume. Where a second band is nearly level at the same wavevector, the mean includes the element with it too, which may be zero by symmetry. In the Born approximation the rate of scattering between them goes as its square. It isn't a mobility, and says nothing of scattering between other states. It's left out where the dopant mixes them strongly with further levels.", "known_error": "The masses missed our check against measured plasma energies: for 10 pairs of host and dopant, HSE06's median error was 32%, and the meta-GGAs' 19 to 34%. In HSE06, Mo in In₂O₃ got no mass, and counts as a miss. P in Ge was within 1%, Sn in In₂O₃ about 10% too light, C in GaAs 45% too heavy, and Nb in SrTiO₃ 65% too light. Two labs' masses for Al in ZnO themselves differ by a factor of 1.8. The rise of the absorption edge, or of the Fermi level over the valence edge, missed our check: for 10 donors in oxides and GaN, HSE06's was always above the measured one, by a median of 0.24 eV, or 82%, and the meta-GGAs' by 0.23 to 0.29 eV. It had the right order in 39 of the 41 pairs of one lab's samples that differ by over 0.05 eV. The gap's narrowing by carriers missed our check: for Si in β-Ga₂O₃ and Zn in GaAs, HSE06 gave only about 12% of that inferred from measurements, and the meta-GGAs about 5%. In our tests on F in ZnO and Al in Si, a cutoff of 620 eV with finer grids moved the meta-GGAs' change of gap, Fermi level and mass by at most 1%. For Al in 54 atoms of Si, a finer k-mesh moved HSE06's by 3%, 1% and under 1%. The array's shape matters. For 147 dopants in two shapes of cell, scaled to one concentration, r²SCAN's change of gap differed by a median of 0.012 eV (28% of it), and for one in ten by over 0.04 eV, or more than its own size. Between two shapes of cell, for 120 donors and acceptors in r²SCAN, the dopant's effect on the Fermi level differed by a median of 0.006 eV (2% of its depth), and for one in ten by over 0.04 eV (9%). Its effect on the mass differed by under 4% of the mass for nine in ten. ", "HSE06, a screened hybrid": {"k_mesh": "2×2×2, shifted off Γ", "spin": "It was run without spin.", "outcome": "Each dopant gives 1 free electron to the host's conduction band, or 1.5×10²¹ cm⁻³.", "undoped_gap_eV": 0.905, "gap_change_eV": -0.19, "conduction_edge": {"shift_eV": -0.269, "weight_kept_percent": 93, "on_the_dopant_percent": 10.0}, "valence_edge": {"shift_eV": -0.08, "weight_kept_percent": 99, "on_the_dopant_percent": 5.8}, "next_valleys": [{"band": "conduction", "at": "0.33 of the way from Γ to Z", "from_the_edge_when_undoped_eV": 0.18, "change_eV": 0.132}], "free_electrons": {"with_the_dopant": {"fermi_level_above_the_conduction_edge_eV": 0.638, "fermi_level_above_the_valence_edge_eV": 1.354, "optical_mass_in_electron_masses": 0.431, "unscreened_plasma_energy_eV": 2.2}, "undoped_in_a_uniform_background": {"gap_change_eV": -0.058, "fermi_level_above_the_conduction_edge_eV": 0.549, "optical_mass_in_electron_masses": 0.437, "unscreened_plasma_energy_eV": 2.18}, "undoped_with_rigid_bands": {"fermi_level_above_the_conduction_edge_eV": 0.54, "optical_mass_in_electron_masses": 0.445, "optical_mass_by_axis": {"across c": 0.434, "along c": 0.469}, "unscreened_plasma_energy_eV": 2.16, "states_at_the_fermi_level_per_eV_cm3": 6.8e+21}}, "band_at_the_fermi_surface": {"slope_over_the_undoped_band's": 1.03, "at_each_pair_of_k_points": [1.14, 1.01, 1.02, 1.02], "with_only_the_seven_nearest_put_down_to_the_array": 1.03, "with_the_array's_own_slowing": 1.03, "weight_kept_percent": 98, "on_the_dopant_percent": 9.4, "mostly_in_its_shell": "s", "on_the_replaced_atom_when_undoped_percent": 4.4}, "scattering_potential_for_electrons_eV_ang3": 61.0}, "r²SCAN, a meta-GGA": {"k_mesh": "6×6×6, shifted off Γ", "spin": "It was run without spin.", "outcome": "Each dopant gives 1 free electron to the host's conduction band, or 1.5×10²¹ cm⁻³.", "undoped_gap_eV": 0.553, "gap_change_eV": -0.123, "conduction_edge": {"shift_eV": -0.206, "weight_kept_percent": 93, "on_the_dopant_percent": 10.0}, "valence_edge": {"shift_eV": -0.082, "weight_kept_percent": 99, "on_the_dopant_percent": 5.7}, "next_valleys": [{"band": "conduction", "at": "0.33 of the way from Γ to Z", "from_the_edge_when_undoped_eV": 0.189, "change_eV": 0.1}], "free_electrons": {"with_the_dopant": {"fermi_level_above_the_conduction_edge_eV": 0.612, "fermi_level_above_the_valence_edge_eV": 1.042, "optical_mass_in_electron_masses": 0.455, "unscreened_plasma_energy_eV": 2.14}, "undoped_in_a_uniform_background": {"gap_change_eV": -0.006, "fermi_level_above_the_conduction_edge_eV": 0.534, "optical_mass_in_electron_masses": 0.459, "unscreened_plasma_energy_eV": 2.13}, "undoped_with_rigid_bands": {"fermi_level_above_the_conduction_edge_eV": 0.539, "optical_mass_in_electron_masses": 0.459, "optical_mass_by_axis": {"across c": 0.445, "along c": 0.491}, "unscreened_plasma_energy_eV": 2.13, "states_at_the_fermi_level_per_eV_cm3": 7e+21}, "rigid_bands'_change_with_spin_orbit_coupling": {"fermi_level's_depth_eV": 0.0, "optical_mass_percent": 0}}, "band_at_the_fermi_surface": {"slope_over_the_undoped_band's": 1.01, "at_each_pair_of_k_points": [1.09, 0.99, 1.0, 1.0], "with_only_the_seven_nearest_put_down_to_the_array": 1.01, "with_the_array's_own_slowing": 1.01, "weight_kept_percent": 98, "on_the_dopant_percent": 9.2, "mostly_in_its_shell": "s", "on_the_replaced_atom_when_undoped_percent": 4.4}, "scattering_potential_for_electrons_eV_ang3": 54.0}, "TASK, a meta-GGA made for band gaps": {"k_mesh": "6×6×6, shifted off Γ", "spin": "It was run without spin.", "outcome": "Each dopant gives 1 free electron to the host's conduction band, or 1.5×10²¹ cm⁻³.", "undoped_gap_eV": 0.756, "gap_change_eV": -0.183, "conduction_edge": {"shift_eV": -0.271, "weight_kept_percent": 94, "on_the_dopant_percent": 9.9}, "valence_edge": {"shift_eV": -0.088, "weight_kept_percent": 99, "on_the_dopant_percent": 5.6}, "next_valleys": [{"band": "conduction", "at": "0.33 of the way from Γ to Z", "from_the_edge_when_undoped_eV": 0.254, "change_eV": 0.133}], "free_electrons": {"with_the_dopant": {"fermi_level_above_the_conduction_edge_eV": 0.71, "fermi_level_above_the_valence_edge_eV": 1.284, "optical_mass_in_electron_masses": 0.444, "unscreened_plasma_energy_eV": 2.16}, "undoped_in_a_uniform_background": {"gap_change_eV": -0.044, "fermi_level_above_the_conduction_edge_eV": 0.622, "optical_mass_in_electron_masses": 0.449, "unscreened_plasma_energy_eV": 2.15}, "undoped_with_rigid_bands": {"fermi_level_above_the_conduction_edge_eV": 0.611, "optical_mass_in_electron_masses": 0.452, "optical_mass_by_axis": {"across c": 0.436, "along c": 0.487}, "unscreened_plasma_energy_eV": 2.14, "states_at_the_fermi_level_per_eV_cm3": 6.1e+21}}, "band_at_the_fermi_surface": {"slope_over_the_undoped_band's": 1.02, "at_each_pair_of_k_points": [1.08, 1.0, 1.01, 1.01], "with_only_the_seven_nearest_put_down_to_the_array": 1.02, "with_the_array's_own_slowing": 1.01, "weight_kept_percent": 97, "on_the_dopant_percent": 9.4, "mostly_in_its_shell": "s", "on_the_replaced_atom_when_undoped_percent": 4.5}, "scattering_potential_for_electrons_eV_ang3": 67.0}, "LAK, a meta-GGA made for gaps and bonding": {"k_mesh": "6×6×6, shifted off Γ", "spin": "It was run without spin.", "outcome": "Each dopant gives 1 free electron to the host's conduction band, or 1.5×10²¹ cm⁻³.", "undoped_gap_eV": 0.929, "gap_change_eV": -0.133, "conduction_edge": {"shift_eV": -0.215, "weight_kept_percent": 92, "on_the_dopant_percent": 10.0}, "valence_edge": {"shift_eV": -0.082, "weight_kept_percent": 99, "on_the_dopant_percent": 5.6}, "next_valleys": [{"band": "conduction", "at": "0.33 of the way from Γ to Z", "from_the_edge_when_undoped_eV": 0.156, "change_eV": 0.104}], "free_electrons": {"with_the_dopant": {"fermi_level_above_the_conduction_edge_eV": 0.575, "fermi_level_above_the_valence_edge_eV": 1.371, "optical_mass_in_electron_masses": 0.467, "unscreened_plasma_energy_eV": 2.11}, "undoped_in_a_uniform_background": {"gap_change_eV": 0.001, "fermi_level_above_the_conduction_edge_eV": 0.492, "optical_mass_in_electron_masses": 0.472, "unscreened_plasma_energy_eV": 2.1}, "undoped_with_rigid_bands": {"fermi_level_above_the_conduction_edge_eV": 0.499, "optical_mass_in_electron_masses": 0.472, "optical_mass_by_axis": {"across c": 0.455, "along c": 0.507}, "unscreened_plasma_energy_eV": 2.1, "states_at_the_fermi_level_per_eV_cm3": 7.3e+21}}, "band_at_the_fermi_surface": {"slope_over_the_undoped_band's": 1.01, "at_each_pair_of_k_points": [1.09, 0.99, 1.0, 1.0], "with_only_the_seven_nearest_put_down_to_the_array": 1.01, "with_the_array's_own_slowing": 1.01, "weight_kept_percent": 98, "on_the_dopant_percent": 9.8, "mostly_in_its_shell": "s", "on_the_replaced_atom_when_undoped_percent": 4.4}, "scattering_potential_for_electrons_eV_ang3": 55.0}, "agreement": "The methods agree on the number of free carriers. At the undoped lattice the gap narrows in HSE06, r²SCAN, TASK and LAK. Against the rigid bands', the optical mass changes by no more than 8% in HSE06, r²SCAN, TASK and LAK."}, "run_times": ["PBEsol relaxation of a doped cell in VASP, 6 runs (64 atoms): 209 to 547 s each on 8 vCPUs (AMD EPYC).", "r²SCAN relaxation of a doped cell in VASP (64 atoms): 895 s on 16 vCPUs (AMD EPYC).", "r²SCAN relaxation of a doped cell in VASP (64 atoms): 1,082 s on 32 vCPUs (AMD EPYC).", "r²SCAN relaxation of a doped cell in VASP (32 atoms): 185 s on 8 vCPUs (AMD EPYC).", "r²SCAN bands of the doped cell in VASP (32 atoms): 298 s on 16 vCPUs (Intel Xeon).", "r²SCAN stress of the doped cell in VASP (32 atoms): 672 s on 8 vCPUs (AMD EPYC).", "r²SCAN stress of the undoped cell in VASP (32 atoms): 697 s on 8 vCPUs (AMD EPYC).", "r²SCAN bands of the undoped cell in VASP (32 atoms): 266 s on 16 vCPUs (AMD EPYC).", "r²SCAN bands of the undoped cell with carriers in a uniform background in VASP (32 atoms): 327 s on 16 vCPUs (AMD EPYC).", "TASK bands of the doped cell in VASP (32 atoms): 223 s on 16 vCPUs (AMD EPYC).", "TASK bands of the undoped cell in VASP (32 atoms): 283 s on 16 vCPUs (Intel Xeon).", "TASK bands of the undoped cell with carriers in a uniform background in VASP (32 atoms): 297 s on 16 vCPUs (AMD EPYC).", "LAK bands of the doped cell in VASP (32 atoms): 352 s on 16 vCPUs (AMD EPYC).", "LAK bands of the undoped cell in VASP (32 atoms): 211 s on 16 vCPUs (Intel Xeon).", "LAK bands of the undoped cell with carriers in a uniform background in VASP (32 atoms): 517 s on 16 vCPUs (Intel Xeon).", "HSE06 bands of the doped cell in VASP (32 atoms): 576 s on 16 vCPUs (Intel Xeon).", "HSE06 bands of the undoped cell in VASP (32 atoms): 631 s on 16 vCPUs (AMD EPYC).", "HSE06 bands of the undoped cell with carriers in a uniform background in VASP (32 atoms): 541 s on 16 vCPUs (Intel Xeon)."]}